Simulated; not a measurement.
{"formula": "CaCeBi", "space_group": "I4/mmm", "property": "band gap", "method": {"name": "HSE06, without phonons or spin–orbit coupling", "program": "dft", "known_error": "In our tests HSE06 closed several narrow gaps, of up to 0.3 eV, and an optical one of 0.75 eV. A zero can also be false where the real crystal has a lower symmetry."}, "notes": ["The remaining notes are on the crystal's structure and ground state.", "r²SCAN leaves the 4f electron of trivalent Ce at the Fermi level, which can make an insulator a metal. A partly filled 4f shell has several states in r²SCAN, and a calculation can end in one that is up to 0.1 eV per atom above the lowest.", "r²SCAN+rVV10 can give a metal moments that are too large, or that the real one lacks, and can choose the wrong order."], "caution": "Some of these results are doubtful; see the notes after them.", "structure": {"cell": {"a": 4.589, "c": 17.895}, "sites": [["Ca", "4e", 0, 0, 0.177], ["Ce", "4c", 0, 0.5, 0], ["Bi", "4e", 0, 0, 0.3588]], "relaxed_in": "r²SCAN+rVV10", "starting_structure": "a calculated one, made by putting other elements into a structure from the Materials Project or the Crystallography Open Database and relaxing it with the learned potential PET-OMat"}, "values": {"band_gap_eV": 0.0}, "ground_state": {"method": "r²SCAN+rVV10", "program": "dft", "energy_above_hull_meV_per_atom": 20, "band_gap_eV": 0.0, "band_gap_with_spin_orbit_eV": 0.0, "magnetic_order": "ferromagnetic", "kind_of_order_is_decided_in_this_method": false}, "notes_on_the_results": {"notes": ["Neither spin has a gap at the Fermi level in HSE06.", "HSE06's state is the lower of two that were found with the d or f orbitals filled differently, by 14 meV per atom.", "The remaining notes are on the crystal's structure and ground state.", "The magnetic order is undecided, since the lowest states are too close to rank with confidence."]}, "run_times": {"this_property": ["HSE06 single point with band energies, 2 runs (6 atoms, 72 k-points, bands at 10 k-points, spin-polarised): 2.5 to 2.9 min each on 16 vCPUs (AMD EPYC).", "PBEsol+U single point, 2 runs (6 atoms, 25 k-points, spin-polarised): 6 to 36 s each on 4 vCPUs.", "PBEsol+U search for the lowest filling of the orbitals (6 atoms, 25 k-points, spin-polarised, light settings): 12 s on 4 vCPUs (Intel Xeon Platinum 8488C).", "Together these used 89 vCPU-minutes."]}}